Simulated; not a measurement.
{"formula": "ErPtBi", "space_group": "F-43m", "property": "relaxed structure and formation energy", "method": {"name": "r²SCAN", "program": "our DFT code", "known_error": "On compounds of trivalent lanthanides with 4f in the core in our tests, it missed measured volumes by 1.5% and five formation enthalpies by 0.1 eV per atom on average. Its competing phases and elements may have used one too. Put on one zero, their energies agreed within 0.13 meV per atom in nine of ten, but about one magnetic run in fifty ended in another state."}, "notes": ["A learned potential took the relaxation's first steps, and DFT finished it. No distortion of lower symmetry was looked for, except any that an order of spins or orbitals brings, so the crystal may be unstable against one.", "The values with spin–orbit coupling rest on a further run, with no atom moved. All the others leave it out. In our tests on four compounds of Pb, formation energies lay 0.12 eV per atom below measured enthalpies on average without the coupling, and 0.03 below with it. The coupling's change in the states at the Fermi level is from a coarse mesh of k-points, which in our tests left it up to 0.06 per eV per atom off.", "The hull is built from a list of measured and predicted phases of these elements, in the same method. Most of those were relaxed by a learned potential and then loosely by DFT, which in a few left the potential's cell as it was.", "Our list of phases has no other structure of this formula, so none was compared.", "Er is calculated as trivalent, with its 4f electrons held in the core, so their moment and levels are left out. Its PAW file is pslibrary's, regenerated with an added f projector that was set by agreement with VASP.", "Its values with spin–orbit coupling are our DFT code's without it, plus the changes that VASP finds in r²SCAN, since our DFT code can't add it with our PAW files that hold 4f electrons in the core."], "caution": "Some of these results are doubtful; see the notes after them.", "values": {"formation_energy_eV_per_atom": -1.17, "energy_above_hull_meV_per_atom": 0, "band_gap_eV": 0.0, "states_at_fermi_level_per_eV_per_atom": 0.018, "unenhanced_sommerfeld_coefficient_mJ_per_K2_per_mol_of_atoms": 0.04, "density_g_per_cm3": 12.89, "volume_Å3_per_atom": 24.53, "magnetic_order_without_4f_moments": "none", "formation_energy_with_spin_orbit_eV_per_atom": -1.116, "band_gap_with_spin_orbit_eV": 0.0, "states_at_fermi_level_with_spin_orbit_per_eV_per_atom": 0.03, "dimensions_of_bonding": 3, "is_polar": false, "nearest_neighbours_Å": {"Er–Pt": 2.88, "Pt–Bi": 2.88}, "neighbours": {"Er": "4 Pt at 2.88 Å and 6 Bi at 3.33 Å", "Pt": "4 Er at 2.88 Å and 4 Bi at 2.88 Å", "Bi": "4 Pt at 2.88 Å and 6 Er at 3.33 Å"}, "lowest_mixture_of_other_formulas": [{"formula": "Er3Pt5", "space_group": "Cmcm", "share_of_atoms": 0.533, "formation_energy_eV_per_atom": -1.314, "structure_is_from": "Alexandria"}, {"formula": "ErBi", "space_group": "Fm-3m", "share_of_atoms": 0.267, "formation_energy_eV_per_atom": -1.045, "structure_is_from": "the Materials Project"}, {"formula": "Bi", "share_of_atoms": 0.2}], "energy_above_that_mixture_meV_per_atom": -190}, "structure": {"cell": {"a": 6.652}, "sites": [["Er", "4a", 0, 0, 0], ["Pt", "4c", 0.25, 0.25, 0.25], ["Bi", "4b", 0.5, 0.5, 0.5]], "relaxed_in": "r²SCAN", "before_relaxation": {"source": "a calculated one from the Materials Project", "space_group": "F-43m", "cell": {"a": 6.656}, "sites": [["Er", "4a", 0, 0, 0], ["Pt", "4c", 0.25, 0.25, 0.25], ["Bi", "4b", 0.5, 0.5, 0.5]]}}, "notes_on_the_results": {"notes": ["The states at the Fermi level are averaged over about 0.1 eV. The mesh of k-points doesn't resolve so few, so they and the Sommerfeld coefficient are only rough.", "The formation energy is relative to hcp Er (with weak ferromagnetic 5d moments in r²SCAN; another order or stacking of that metal may lie slightly lower), fcc Pt and rhombohedral Bi.", "The relaxed crystal is itself among the listed phases, one from the Materials Project, and the Materials Project or the COD lists a sample in its space group.", "Formation energies here have false steps from one lanthanide to the next. The energy above the hull mostly cancels these steps. These calculations overstate the lanthanides' contraction. In our r²SCAN tests against measured cells, insulators' volumes were typically 2% too large with Pr or Nd and 1 to 2% too small with Dy to Tm, against 0.5% too large with Y, La or Lu.", "No lower state came from starting with parallel spins.", "Any gap is under 0.05 eV, as the valence and conduction bands touch or nearly do. They are at most 0.01 eV apart.", "In VASP's r²SCAN it has no gap with spin–orbit coupling, as the valence and conduction bands overlap by at least 0.14 eV. Without it there is none, as they touch.", "Its bands, in r²SCAN, touch or overlap only slightly, and that functional can close a real gap.", "In r²SCAN the crystal came out without moments, but a metal with much Er can have a lower state with weak 5d moments, as the element has. Its formation energy, and any height above the hull, would then be slightly too high."]}, "run_times": {"relaxation_and_ground_state": ["The learned potential PET-OMat, first guess at the structure, which DFT may not use (3 atoms): 7 s on 4 vCPUs (Intel Xeon).", "Our DFT code, r²SCAN single point, 4 runs (3 atoms): from 4 s (432 k-points, light settings) to 8 s (432 k-points, spin-polarised, light settings) on 4 vCPUs, summing to 24 s.", "Our DFT code, r²SCAN relaxation, 2 runs (3 atoms, 3 steps): 8 s (8×8×8 k-mesh) and 23 s (14×14×14 k-mesh) on 4 vCPUs.", "Our DFT code, r²SCAN single point with band energies, 3 runs (3 atoms, 9×9×9 k-mesh): from 6 s (bands at 2 k-points) to 12 s (bands at 332 k-points) on 4 vCPUs (AMD EPYC), summing to 28 s."]}}